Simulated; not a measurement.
{"formula": "Ca2PtCuAl4", "space_group": "Amm2", "property": "orbital make-up of the electronic states", "method": {"name": "r²SCAN, with Löwdin's projections of the states", "program": "our DFT code", "known_error": "In our tests on 61 crystals, our DFT code and VASP agreed within 0.05 eV on a centre and 1 point on a share nine times in ten, but another choice of orbitals often changes a share by 10 to 60% of itself, and typically moves a centre by 0.1 eV, or by 0.3 for an early metal's d and 0.7 for a metal's p."}, "notes": ["Our DFT code projects the states on free atoms' orbitals, made orthogonal by Löwdin's method, and our own script averages over energy, so counts and shares are approximate.", "A shell's centre is the mean energy of the middle 80% of its filled states, over all its element's atoms, and its marks are the means around their 10% and 90% points. Its count includes its share of the bonds, so a formally empty shell has one too.", "Energies are from the Fermi level, and states are counted down to −12 eV, or −17 for Al 3p. A shell may have gaps between its marks, so its centre is a mean and needn't be a level. Weight in a distant band can pull a mark far out, and the centre too.", "Densities of states are of both spins, and are converged to about 5%, except beside narrow peaks and in dips. Those at the Fermi level are averaged over about 0.1 eV, so beside a steep edge they take in its tail.", "The rest of the states lies in shells that aren't named, such as most elements' outer s, or in no orbital, as between the atoms. Most metals' empty p shells aren't projected on, so their neighbours' counts and shares take in part of that weight.", "The empty d shell of Ca is projected on for the shares, and not for the counts.", "The d shell of Ca is wide enough to take in part of the neighbours' states, so its weight at the Fermi level can be too high.", "These states are calculated without spin–orbit coupling, which would split Pt 5d."], "values": {"filled_shells": {"Pt 5d": {"electrons_per_atom": 9.1, "centre_eV": -4.18, "lower_mark_eV": -5.6, "upper_mark_eV": -2.6}, "Cu 3d": {"electrons_per_atom": 9.7, "centre_eV": -3.77, "lower_mark_eV": -4.4, "upper_mark_eV": -3.1}, "Al 3p": {"electrons_per_atom": 2.5, "centre_eV": -2.86, "lower_mark_eV": -6.6, "upper_mark_eV": -0.5}}, "states_at_the_fermi_level_per_eV_per_atom": 0.39, "mean_states_per_eV_per_atom_in_ranges_from_the_fermi_level": {"−1.5 to 0 eV": 0.45, "−0.3 to 0 eV": 0.4, "0 to 0.3 eV": 0.37, "0 to 1.5 eV": 0.28}, "shares_at_the_fermi_level_percent": {"Al 3p": 51, "Ca 3d": 24, "Pt 5d": 5, "Cu 3d": 2, "the rest": 17}, "states_at_the_fermi_level_per_eV_per_atom_of_its_element": {"Ca 3d": 0.38, "Pt 5d": 0.16, "Cu 3d": 0.074, "Al 3p": 0.4}}, "structure": {"cell": {"a": 7.14, "b": 4.15, "c": 10.538}, "sites": [["Ca", "2a", 0, 0, 0], ["Ca", "2b", 0.5, 0, 0.1132], ["Pt", "2a", 0, 0, 0.2759], ["Cu", "2b", 0.5, 0, 0.8373], ["Al", "4c", 0.1956, 0, 0.7216], ["Al", "4c", 0.3103, 0, 0.3951]], "relaxed_in": "r²SCAN", "starting_structure": "a calculated one from the Open Quantum Materials Database"}, "ground_state": {"method": "r²SCAN", "program": "our DFT code", "energy_above_hull_meV_per_atom": 3, "magnetic_order": "none"}, "notes_on_the_results": {"notes": ["Within 1.5 eV of the Fermi level the density of states, per eV and atom and averaged over about 0.1 eV, is highest (0.59) at −1.30 eV. It stays above half of that from −2.78 to +0.47 eV, which reaches beyond those 1.5 eV. Within 1.5 eV of the Fermi level it is lowest (0.17) at +0.95 eV."]}, "run_times": {"this_property": ["Our DFT code, r²SCAN single point with density of states, 2 runs (8 atoms, 405 k-points, 2,601-point k-mesh for the density of states): 25 to 29 s each on 16 vCPUs (AMD EPYC).", "Of these, the runs added for the analysis of the shells (methods run: r²SCAN) used 7.7 vCPU-minutes.", "Of these, the runs added for the analysis of the Fermi level (methods run: r²SCAN) used 6.7 vCPU-minutes.", "A calculation may also rest on runs that weren't added for it."]}}